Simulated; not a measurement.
{"formula": "ScNb2Pd9", "space_group": "I4/mmm", "property": "orbital make-up of the electronic states", "method": {"name": "r²SCAN, with Löwdin's projections of the states", "program": "our DFT code", "known_error": "In our tests on 61 crystals, our DFT code and VASP agreed within 0.05 eV on a centre and 1 point on a share nine times in ten, but another choice of orbitals often changes a share by 10 to 60% of itself, and typically moves a centre by 0.1 eV, or by 0.3 for an early metal's d and 0.7 for a metal's p."}, "notes": ["Our DFT code projects the states on free atoms' orbitals, made orthogonal by Löwdin's method, and our own script averages over energy, so counts and shares are approximate.", "A shell's centre is the mean energy of the middle 80% of its filled states, over all its element's atoms, and its marks are the means around their 10% and 90% points. Its count includes its share of the bonds, so a formally empty shell has one too.", "Energies are from the Fermi level, and states are counted down to −12 eV, or −17 for Sc 3d and Nb 4d. A shell may have gaps between its marks, so its centre is a mean and needn't be a level. Weight in a distant band can pull a mark far out, and the centre too.", "Densities of states are of both spins, and are converged to about 5%, except beside narrow peaks and in dips. Those at the Fermi level are averaged over about 0.1 eV, so beside a steep edge they take in its tail.", "The rest of the states lies in shells that aren't named, such as most elements' outer s, or in no orbital, as between the atoms. Most metals' empty p shells aren't projected on, so their neighbours' counts and shares take in part of that weight.", "The d shell of Sc is wide enough to take in part of the neighbours' states, so its weight in the filled states and at the Fermi level can be too high."], "values": {"filled_shells": {"Sc 3d": {"electrons_per_atom": 1.7, "centre_eV": -2.35, "lower_mark_eV": -4.7, "upper_mark_eV": -0.3}, "Nb 4d": {"electrons_per_atom": 4.0, "centre_eV": -3.03, "lower_mark_eV": -5.3, "upper_mark_eV": -0.5}, "Pd 4d": {"electrons_per_atom": 9.2, "centre_eV": -3.19, "lower_mark_eV": -5.0, "upper_mark_eV": -1.2}}, "states_at_the_fermi_level_per_eV_per_atom": 0.33, "mean_states_per_eV_per_atom_in_ranges_from_the_fermi_level": {"−1.5 to 0 eV": 0.9, "−0.3 to 0 eV": 0.42, "0 to 0.3 eV": 0.34, "0 to 1.5 eV": 0.64}, "shares_at_the_fermi_level_percent": {"Nb 4d": 38, "Pd 4d": 30, "Sc 3d": 8, "the rest": 24}, "states_at_the_fermi_level_per_eV_per_atom_of_its_element": {"Sc 3d": 0.3, "Nb 4d": 0.75, "Pd 4d": 0.13}}, "structure": {"cell": {"a": 3.933, "c": 24.014}, "sites": [["Sc", "2a", 0, 0, 0], ["Nb", "4e", 0, 0, 0.334], ["Pd", "2b", 0, 0, 0.5], ["Pd", "4d", 0, 0.5, 0.25], ["Pd", "4e", 0, 0, 0.168], ["Pd", "8g", 0, 0.5, 0.0871]], "relaxed_in": "r²SCAN", "starting_structure": "a calculated one, made by putting other elements into a structure from the Materials Project or the Crystallography Open Database and relaxing it with the learned potential PET-OMat"}, "ground_state": {"method": "r²SCAN", "program": "our DFT code", "energy_above_hull_meV_per_atom": 32, "magnetic_order": "none"}, "notes_on_the_results": {"notes": ["Within 1.5 eV of the Fermi level the density of states, per eV and atom and averaged over about 0.1 eV, is highest (1.36) at −1.20 eV. Within 1.5 eV of the Fermi level it is lowest (0.31) at +0.10 eV."]}, "run_times": {"this_property": ["Our DFT code, r²SCAN single point with density of states (12 atoms, 9×9×9 k-mesh, 17×17×17 k-mesh for the density of states): 53 s on 16 vCPUs (AMD EPYC)."]}}